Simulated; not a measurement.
{"formula": "Sc5MgP6", "space_group": "C2/m", "property": "optical response and colour of a metal", "method": {"name": "r²SCAN", "program": "dft", "known_error": "In our tests on 21 metals, its reflectance near 633 nm missed the measured one by 4 percentage points in the median, but by 19 to 28 in copper, TiN and AuAl₂, and in an earlier test by 38 in VN."}, "notes": ["The spectrum is that of independent particles, without local fields or spin–orbit coupling. The free electrons' damping isn't calculated, but taken as 0.1 eV. The transitions between bands are smeared by 0.1 eV, and their lifetimes, which would smooth peaks and dips, are left out.", "A reflectance is a flat surface's at normal incidence, and the colour is that of its mirror reflection in daylight. They and ε are means over polarisations. The film is free-standing and has that mean ε, and the sunlight is AM1.5G. The sphere is far smaller than the wavelength, and a value for a range is a mean over photon energy. The dip is the lowest clear local minimum from 390 to 750 nm, and its place is only rough.", "The lowest plasmon is taken as the first energy at which ε₁ rises through zero with an ε₂ under 2, or under 5 if that zero is sharp. The strongest peak of energy loss can lie far higher. Over 8 eV ε₁ often grazes zero, so the plasmon can be many eV wide, and another zero could have counted. Its energy hasn't been tested against measurement."], "structure": {"cell": {"a": 6.529, "b": 11.317, "c": 6.523, "beta": 109.61}, "sites": [["Sc", "2a", 0, 0, 0], ["Sc", "4g", 0, 0.334, 0], ["Sc", "4h", 0, 0.1671, 0.5], ["Mg", "2d", 0, 0.5, 0.5], ["P", "4i", 0.2467, 0, 0.7528], ["P", "8j", 0.2473, 0.1686, 0.2487]], "relaxed_in": "r²SCAN", "starting_structure": "a calculated one from the Alexandria database"}, "values": {"unscreened_plasma_energy_of_free_electrons_eV": 2.94, "polarisation_of_plasmon_and_onset": "none, as they are those of the mean ε", "lowest_plasmon_eV": 17.49, "interband_onset_eV": 0.37, "reflectance_percent": {"450 nm": 36, "550 nm": 35, "633 nm": 38, "650 nm": 39}, "permittivity_at_633_nm": {"ε1": 5.5, "ε2": 11}, "dip_in_reflectance": {"wavelength_nm": 510, "reflectance_percent": 34}, "interband_ε2": {"0.5 eV": 9.4, "0.75 eV": 22, "1 eV": 5.2, "1.25 eV": 12, "1.5 eV": 14, "2 eV": 11, "3 eV": 11, "5 eV": 9.3}, "colour_CIELAB": {"L*": 66, "a*": 3, "b*": 0, "C*": 4}, "sunlight_absorbed_by_an_opaque_piece_percent": 60, "daylight_through_a_10_nm_film_percent": 41, "width_of_hyperbolic_range_eV": 0.0, "absorption_of_a_small_sphere_in_water_um2_per_um3": {"400 to 700 nm": 13, "700 to 1350 nm": 6.6}, "mean_interband_ε2_from_800_to_2500_nm": 13}, "ground_state": {"method": "r²SCAN", "program": "dft", "energy_above_hull_meV_per_atom": 76, "magnetic_order": "none"}, "notes_on_the_results": {"notes": ["The mean ε₁ first rises through zero at 0.50 eV, but with an ε₂ of 16 that is too damped to count as a plasmon. The lowest zero that is sharp, or has little loss, is the plasmon at 17.49 eV.", "Up to 8 eV, the mean ε₂ of the transitions between bands has local peaks of 23 at 0.7 eV, 15 at 1.4 eV and 12 at 3.2 eV. It first reaches 1 at 0.37 eV. A clear window, in which it stays under 1 just above the plasmon, is looked for only where the plasmon lies under 5 eV.", "Between 0.5 and 5 eV, a small sphere of it in water absorbs with its most prominent peak at 0.95 eV, where its cross-section for each volume is 11 μm² per μm³ and ε is −0.18 + 6.6i for the polarisation that absorbs most. By 5 eV that cross-section has risen further, to 51. The sphere's plasmon needs ε₁ near −3.5 and a small ε₂.", "From 6.56 eV to 6.94 eV, ε₁ is negative for one polarisation and positive for another, and that is the widest of several such stretches. But to count as hyperbolic it has to be larger in size than ε₂ in both, and no such range is 0.05 eV wide. Within that stretch it comes nearest at 6.72 eV, where ε is −0.48 + 5.9i at 30° from c and 0.51 + 6.2i along b."]}, "run_times": {"this_property": ["r²SCAN single point with independent-particle optics (12 atoms, 288 k-points, 144-point k-mesh for the optics, 139 bands, k·p interpolation between the k-points): 30 s on 16 vCPUs (AMD EPYC)."]}}